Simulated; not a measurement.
{"formula": "Na2UO2(P2O7)", "space_group": "Pna2_1", "property": "elastic stiffness", "method": {"name": "r²SCAN, from the stresses under strains of about 1% with the atoms relaxed, at 0 K", "program": "dft", "known_error": "In our tests of r²SCAN on semiconductors and insulators without moments, the bulk modulus was typically 6% from the measured one (167 crystals), and the shear modulus 4%, mostly too high (57)."}, "notes": ["The constants are the independent ones, in Voigt's notation, with x along a and y in the plane of a and b.", "The first three moduli are a polycrystal's, as Hill's means of Reuss's and Voigt's bounds, and they give the sound speeds and the Debye temperature. The hydrostatic bulk modulus is a single crystal's, in the limit of zero pressure. The minimum conductivity is Cahill's estimate of what vibrations alone would carry in the same solid fully disordered, at high temperature, and isn't the crystal's.", "An elastically stable crystal can still have unstable vibrations.", "The values leave out spin–orbit coupling.", "The remaining notes are on the crystal's structure and ground state.", "Where empty 5f levels set the gap, that in r²SCAN can be far narrower than a hybrid functional's, and we haven't tested it against measurement.", "With spin–orbit coupling a gap in r²SCAN is usually too narrow, so it needn't be nearer the real one than the gap without."], "caution": "Some of these results are doubtful; see the notes after them.", "structure": {"cell": {"a": 13.317, "b": 8.089, "c": 6.976}, "sites": [["Na", "4a", 0.0327, 0.017, 0], ["Na", "4a", 0.1643, 0.265, 0.2672], ["U", "4a", 0.2001, 0.7507, 0.2601], ["P", "4a", 0.0767, 0.3421, 0.7604], ["P", "4a", 0.0972, 0.7113, 0.7601], ["O", "4a", 0.0109, 0.8308, 0.7567], ["O", "4a", 0.0214, 0.7533, 0.2515], ["O", "4a", 0.0437, 0.5314, 0.7764], ["O", "4a", 0.14, 0.2915, 0.9337], ["O", "4a", 0.1447, 0.3164, 0.5882], ["O", "4a", 0.1762, 0.9697, 0.264], ["O", "4a", 0.1613, 0.7121, 0.5798], ["O", "4a", 0.1639, 0.7334, 0.9357], ["O", "4a", 0.2247, 0.5343, 0.2505]], "relaxed_in": "r²SCAN", "starting_structure": "a measured one from the Crystallography Open Database"}, "values": {"bulk_modulus_GPa": 59.1, "shear_modulus_GPa": 25.4, "young_modulus_GPa": 66.7, "poisson_ratio": 0.31, "elastically_stable": true, "elastic_constants_GPa": {"C11": 132, "C12": 38.6, "C13": 34.6, "C22": 87.3, "C23": 17.0, "C33": 148, "C44": 9.0, "C55": 27.1, "C66": 22.2}, "density_g_per_cm3": 4.33, "hydrostatic_bulk_modulus_GPa": 57.3, "bulk_modulus_bounds_GPa": [57.3, 60.8], "shear_modulus_bounds_GPa": [20.7, 30.1], "universal_anisotropy_index": 2.3, "bulk_over_shear_modulus": 2.32, "young_moduli_along_x_y_z_GPa": [110, 75.7, 138], "linear_compressibilities_along_x_y_z_per_TPa": [3.7, 8.87, 4.88], "longitudinal_sound_speed_km_per_s": 4.63, "transverse_sound_speed_km_per_s": 2.42, "mean_sound_speed_km_per_s": 2.71, "debye_temperature_K": 340, "minimum_lattice_thermal_conductivity_W_per_m_K": 0.93}, "ground_state": {"method": "r²SCAN", "program": "dft", "energy_above_hull_meV_per_atom": 0, "magnetic_order": "none"}, "notes_on_the_results": {"notes": ["The crystal is so anisotropic that its polycrystal's shear modulus, and what follows from that, is only a rough guide.", "The remaining notes are on the crystal's structure and ground state.", "The ground state's band edges weren't searched for again with spin–orbit coupling, so its gap with that may be too wide."]}, "run_times": {"this_property": ["r²SCAN relaxation in a fixed cell for the elastic constants, 7 runs (56 atoms, 36 k-points): from 71 s (4 steps) to 3.3 min (7 steps) on 16 vCPUs (Intel Xeon), summing to 15 min."]}}